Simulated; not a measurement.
{"formula": "PdP2S6", "space_group": "C2", "property": "second-order optical susceptibility", "method": {"name": "r²SCAN perturbation theory to third order, for the electrons at low frequency with the ions held, on the structure from r²SCAN+rVV10", "program": "The DFT code, with our own scripts for the figures over directions", "known_error": "In our tests on CdTe, ZnGeP₂, GaAs and ZnO, whose gaps in r²SCAN are under 1.5 eV, the largest entries were 1.2, 1.2, 1.35 and 3.2 times those measured with infrared light (ZnO's by Zu et al., arXiv:2304.14532), and a smaller entry was far rougher."}, "notes": ["The response has local fields but no excitons, and keeps r²SCAN's own gap, which is about 0.9 eV on its k-mesh, though a mesh can miss the band edges.", "d is half of χ⁽²⁾, in Voigt's notation with x along a, y along b and z normal to both. Symmetry, and Kleinman's at low frequency, gives the entries that aren't listed, and all change sign in the inverted crystal.", "A powder's d is Kurtz and Perry's root mean square over orientations, which ignores phase matching. The largest d is a size, without its sign."], "caution": "The crystal's structure or ground state is in some doubt; see the notes after the results.", "structure": {"cell": {"a": 5.796, "b": 10.041, "c": 6.71, "beta": 106.09}, "sites": [["Pd", "2a", 0, 0, 0], ["P", "4c", 0.0541, 0.6668, 0.1678], ["S", "4c", 0.2357, 0.8402, 0.2465], ["S", "4c", 0.2389, 0.1591, 0.244], ["S", "4c", 0.2406, 0.0012, 0.7556]], "relaxed_in": "r²SCAN+rVV10", "starting_structure": "a calculated one from the Alexandria database"}, "values": {"powder_d_pm_per_V": 135, "largest_d_with_pump_and_harmonic_polarised_alike_pm_per_V": 202, "light_polarised_for_that_d": "at θ = 90° from z and φ = 30° from x", "d_pm_per_V": {"d16": 199, "d22": -177, "d23": 18.4, "d14": 1.72}, "refractive_indices_for_light_polarised": {"at θ = 1° from z and φ = 0° from x": 2.479, "at θ = 89° from z and φ = 180° from x": 3.639, "along b": 3.667}, "miller_ratio_pm_per_V": 0.137}, "ground_state": {"method": "r²SCAN+rVV10", "program": "dft", "energy_above_hull_meV_per_atom": 48, "magnetic_order": "none"}, "notes_on_the_results": {"notes": ["Miller's ratio is the powder's d over the cube of the mean linear susceptibility. The run bounds its own numerical error at 0.35 pm/V in an entry of d.", "The remaining notes are on the crystal's structure and ground state.", "At its size, the gap in r²SCAN+rVV10 is typically 20 to 40% too narrow, by our tests, and can be under half the real one."]}, "run_times": {"this_property": ["r²SCAN DFPT Raman tensors and χ⁽²⁾ with their ground state (9 atoms, 4×4×4 k-mesh, 294-point k-mesh for the density and further k-points of its own for the field's response): 4.2 min on 16 vCPUs (Intel Xeon)."]}}